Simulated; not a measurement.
{"material": "amorphous Zr₆₀Hf₃₂La₈ oxide", "family": "amorphous high-κ oxides", "design": {"base": "Zr", "second": "Hf", "second_percent": 32, "third": "La", "third_percent": 8, "fourth": null, "fourth_percent": 0, "nitrogen": 0}, "nominal_atomic_percent": {"Hf": 10.81, "La": 2.7, "O": 66.22, "Zr": 20.27}, "method": "One cell of this glass, which learned potentials quenched from the melt and DFT then relaxed. One cell's values scatter about the glass's. Springs kept the hot anions from pairing. So fast a quench leaves more disorder than a real glass has, and the composition may really crystallise or unmix. VASP then calculated the cells in r²SCAN+rVV10 at one k-point, without spin. A cell counts as relaxed if no force is over 0.15 eV/Å. A learned potential proposes how the ions follow a strain or a field, and directions in which it slides are pinned. That can leave one cell's modulus a fifth too high. The moduli are Voigt's averages, an upper bound. Neighbours are counted within 1.32 times the cation's usual distance to its three nearest anions, and their means are over the cations. The mean bond length averages each kind of bond's median. The formation energy is from the elements' crystals and molecules, whose runs had their own cutoff and k-meshes, with no correction. The electrons' responses are plain r²SCAN's. The spectrum is of independent electrons on a finer mesh, with the empty bands raised by HSE06's shift. Tauc's line is fitted where α is 30,000 to 200,000 per cm, and no gap is given where it ends well below the cells' lowest transitions. The index is at 633 nm, from ε∞ in a finite field, with that spectrum's dispersion.", "check_against_measurements": {"summary": "Against measurements on dense films and bulk glasses of oxides and oxynitrides, this method's mean error, and its root-mean-square error in a change, were: density 1% low and 5% (45 cases); Young's modulus 18% low and 21% (29 cases); index 1% high and 3% (34 cases); dielectric constant κ 3% low and 37% (76 cases); Tauc gap 13% low and 23% (31 cases, and 1 with no value). Over amorphous materials of all sorts, they were 1% high and 2% for 50 bond lengths, and 1% high and 13% for 53 coordination numbers. No formation energy or thermal conductivity was compared.", "properties": {"density": {"bar": "met", "least_change_taken_as_resolved": "12%"}, "Young's modulus": {"bar": "missed, with an error in a change of 21% (23% among films), against a bar of 11% and 64% for predicting no change", "least_change_taken_as_resolved": "26%"}, "refractive index": {"bar": "missed, with an error in a change of 4.1% among films, against a bar of 3.5% and 19% for predicting no change", "least_change_taken_as_resolved": "7%"}, "dielectric constant κ": {"bar": "missed, with an error in a change of 37% (45% among films), against a bar of 15% and 90% for predicting no change", "least_change_taken_as_resolved": "57%"}, "Tauc gap": {"bar": "missed, with an error in a change of 23%, against a bar of 9% and 39% for predicting no change", "least_change_taken_as_resolved": "26%"}, "mean bond length": {"bar": "missed, with an error in a change of 2.7% among films, against a bar of 2% and 22% for predicting no change", "least_change_taken_as_resolved": "4%"}, "mean coordination number": {"bar": "missed, with an error in a change of 13% (15% among films), against a bar of 10% and 69% for predicting no change", "least_change_taken_as_resolved": "17%"}}}, "known_limit": "In the comparison with measurements, five of nine films with much La or Zr had a calculated κ of 1.6 to 1.8 times the measured one, though two of LaLuO₃ had a third too little. So a rise in κ that comes from adding either may not be real.", "atoms_in_the_cell": {"Hf": 11, "La": 2, "O": 65, "Zr": 20}, "density_g_per_cm3": 6.881, "youngs_modulus_gpa": 144.065, "mean_coordination": 6.515, "mean_bond_length_angstrom": 2.15, "formation_energy_ev_per_atom": -3.69, "static_dielectric_constant": 23.622, "refractive_index": 2.157, "tauc_gap_ev": 5.069, "bulk_modulus_gpa": 127.065, "shear_modulus_gpa": 54.943, "electronic_dielectric_constant": 4.5, "hse06_gap_between_levels_at_gamma_ev": 4.757, "failures": [], "structure_from_the_learned_potential": {"cubic_cell_side_angstrom": 10.726, "positions_angstrom": {"Hf": [[5.195, 9.974, 4.076], [6.243, 6.356, 3.665], [3.804, 5.57, 6.595], [7.669, 8.249, 6.201], [0.528, 6.15, 6.395], [5.31, 8.467, 1.214], [1.707, 2.613, 5.485], [9.329, 4.784, 4.346], [3.312, 10.706, 9.985], [0.241, 1.17, 10.462], [8.246, 0.183, 2.148]], "La": [[4.334, 5.102, 0.199], [8.726, 3.456, 0.623]], "O": [[9.284, 1.317, 6.741], [0.953, 2.58, 7.408], [10.071, 4.051, 2.684], [8.354, 3.413, 5.377], [8.862, 9.651, 7.245], [7.956, 6.236, 4.652], [9.922, 1.072, 1.567], [9.401, 7.138, 6.955], [8.445, 0.651, 4.11], [2.527, 5.114, 2.886], [6.437, 9.359, 7.515], [4.348, 3.274, 1.562], [1.556, 10.403, 0.922], [6.778, 1.095, 8.264], [7.408, 2.222, 2.414], [8.366, 8.059, 9.305], [1.122, 7.305, 7.979], [2.037, 5.019, 7.434], [4.559, 4.325, 8.052], [8.228, 5.61, 10.414], [4.052, 9.822, 8.286], [3.934, 8.843, 2.912], [5.78, 2.507, 6.356], [5.638, 6.915, 10.352], [10.662, 7.567, 10.276], [4.627, 6.579, 2.188], [0.071, 4.209, 5.69], [3.161, 1.622, 6.532], [2.484, 4.118, 9.827], [2.187, 6.375, 0.28], [9.787, 2.467, 9.477], [3.157, 4.086, 5.292], [6.269, 3.258, 10.466], [7.511, 0.804, 0.266], [1.661, 9.39, 9.171], [10.229, 5.133, 8.149], [6.987, 7.323, 1.934], [7.844, 4.047, 8.053], [2.277, 7.124, 5.612], [0.291, 1.523, 4.6], [1.211, 2.31, 1.154], [9.041, 8.856, 4.8], [3.875, 9.799, 5.711], [0.408, 9.921, 3.622], [9.708, 6.545, 2.01], [6.32, 0.242, 5.433], [3.623, 8.686, 0.013], [2.563, 2.046, 3.66], [0.05, 4.743, 0.157], [4.387, 0.433, 0.818], [0.721, 9.598, 6.645], [6.271, 8.327, 4.64], [6.003, 4.285, 3.754], [1.359, 7.57, 2.4], [9.121, 9.087, 1.763], [6.227, 9.365, 10.242], [3.826, 7.236, 7.793], [10.679, 6.419, 4.443], [1.948, 1.335, 9.44], [6.319, 10.013, 2.322], [6.682, 6.781, 7.454], [4.578, 6.332, 4.85], [9.782, 10.352, 9.671], [4.4, 1.65, 8.88], [5.166, 1.576, 3.511]], "Zr": [[1.099, 1.026, 2.637], [10.199, 8.183, 3.319], [9.673, 3.056, 7.385], [6.144, 3.023, 8.377], [8.33, 6.013, 8.442], [2.554, 8.832, 7.101], [5.439, 8.063, 8.724], [3.071, 7.022, 3.54], [2.789, 2.836, 8.331], [4.999, 0.535, 6.957], [1.618, 8.4, 0.385], [0.731, 5.392, 1.875], [4.113, 3.429, 3.525], [10.37, 8.794, 8.415], [1.141, 5.583, 9.409], [6.976, 2.106, 4.629], [5.74, 1.795, 1.21], [9.939, 10.653, 5.465], [7.711, 10.346, 9.176], [8.54, 7.41, 0.595]]}}, "structure_relaxed_by_dft": {"cubic_cell_side_angstrom": 10.72, "positions_angstrom": {"Hf": [[5.177, 9.998, 4.072], [6.234, 6.371, 3.664], [3.81, 5.568, 6.602], [7.653, 8.241, 6.18], [0.535, 6.142, 6.387], [5.301, 8.479, 1.217], [1.706, 2.616, 5.487], [9.317, 4.794, 4.348], [3.315, 10.702, 9.986], [0.241, 1.14, 10.46], [8.246, 0.183, 2.146]], "La": [[4.332, 5.09, 0.193], [8.713, 3.432, 0.611]], "O": [[9.269, 1.32, 6.725], [0.955, 2.585, 7.405], [10.035, 4.048, 2.681], [8.35, 3.431, 5.393], [8.845, 9.645, 7.222], [7.947, 6.256, 4.663], [9.921, 1.076, 1.552], [9.399, 7.138, 6.946], [8.448, 0.66, 4.106], [2.525, 5.108, 2.895], [6.427, 9.353, 7.507], [4.356, 3.279, 1.578], [1.564, 10.402, 0.899], [6.771, 1.089, 8.261], [7.404, 2.213, 2.409], [8.353, 8.055, 9.292], [1.127, 7.303, 7.965], [2.042, 5.022, 7.436], [4.566, 4.333, 8.064], [8.223, 5.607, 10.405], [4.051, 9.815, 8.288], [3.931, 8.844, 2.911], [5.781, 2.511, 6.356], [5.642, 6.908, 10.351], [10.653, 7.555, 10.253], [4.623, 6.583, 2.194], [0.078, 4.203, 5.675], [3.164, 1.623, 6.538], [2.474, 4.105, 9.83], [2.198, 6.376, 0.261], [9.787, 2.443, 9.468], [3.157, 4.088, 5.305], [6.261, 3.258, 10.471], [7.513, 0.801, 0.267], [1.668, 9.381, 9.154], [10.226, 5.129, 8.128], [6.984, 7.338, 1.938], [7.843, 4.035, 8.071], [2.279, 7.116, 5.606], [0.304, 1.519, 4.593], [1.212, 2.32, 1.16], [9.026, 8.849, 4.785], [3.868, 9.805, 5.706], [0.407, 9.914, 3.602], [9.697, 6.537, 2.006], [6.32, 0.237, 5.43], [3.627, 8.682, 10.719], [2.573, 2.063, 3.663], [0.042, 4.743, 0.15], [4.384, 0.41, 0.841], [0.714, 9.593, 6.634], [6.244, 8.324, 4.638], [6.03, 4.294, 3.746], [1.358, 7.551, 2.383], [9.124, 9.088, 1.745], [6.216, 9.362, 10.243], [3.827, 7.235, 7.791], [10.672, 6.412, 4.436], [1.939, 1.323, 9.431], [6.321, 10.018, 2.325], [6.674, 6.772, 7.447], [4.577, 6.315, 4.851], [9.782, 10.334, 9.651], [4.398, 1.646, 8.894], [5.165, 1.573, 3.519]], "Zr": [[1.115, 1.035, 2.642], [10.191, 8.179, 3.305], [9.665, 3.052, 7.394], [6.137, 3.016, 8.381], [8.322, 6.008, 8.43], [2.552, 8.825, 7.112], [5.434, 8.059, 8.726], [3.063, 7.027, 3.545], [2.776, 2.824, 8.336], [4.998, 0.528, 6.962], [1.619, 8.39, 0.367], [0.727, 5.362, 1.879], [4.119, 3.442, 3.54], [10.359, 8.782, 8.388], [1.136, 5.575, 9.401], [6.991, 2.109, 4.639], [5.73, 1.786, 1.222], [9.933, 10.641, 5.464], [7.707, 10.337, 9.171], [8.531, 7.403, 0.59]]}}, "run_times": ["melt and quench on the learned potential PET-MAD-S 1.6 (with VASP's single points, to correct its pressure), 6 runs (98 to 100 atoms): 6,180 to 14,015 s each on 4 vCPUs (AMD EPYC).", "r²SCAN+rVV10 relaxation in VASP, 6 runs (98 to 100 atoms): 254 to 1,687 s each on 16 vCPUs (AMD EPYC, Intel Xeon).", "r²SCAN response to a field in VASP, 4 runs (98 to 100 atoms): 2,160 to 3,962 s each on 16 vCPUs (AMD EPYC, Intel Xeon).", "r²SCAN+rVV10 force constants in VASP, 4 runs (98 to 100 atoms): 517 to 996 s each on 16 vCPUs (AMD EPYC, Intel Xeon).", "r²SCAN+rVV10 elastic constants in VASP, 6 runs (98 to 100 atoms): 966 to 2,008 s each on 16 vCPUs (AMD EPYC, Intel Xeon).", "HSE06 levels in VASP, 4 runs (98 to 100 atoms): 365 to 554 s each on 16 vCPUs (AMD EPYC, Intel Xeon).", "r²SCAN optical spectrum in VASP, 4 runs (98 to 100 atoms): 694 to 1,266 s each on 16 vCPUs (AMD EPYC, Intel Xeon)."]}